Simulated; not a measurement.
{"material": "amorphous Sn₇₅Zn₁₈Ga₇ oxide", "family": "amorphous oxide semiconductors", "design": {"base": "Sn", "second": "Ga", "second_percent": 7, "third": "Zn", "third_percent": 18, "fourth": null, "fourth_percent": 0}, "nominal_atomic_percent": {"Ga": 2.51, "O": 64.09, "Sn": 26.93, "Zn": 6.46}, "method": "One cell of this glass, which learned potentials quenched from the melt and DFT then relaxed. One cell's values scatter about the glass's. Springs kept the hot anions from pairing. So fast a quench leaves more disorder than a real glass has, and the composition may really crystallise or unmix. VASP then calculated the cells in r²SCAN+rVV10 at one k-point, without spin. A cell counts as relaxed if no force is over 0.15 eV/Å. A learned potential proposes how the ions follow a strain or a field, and directions in which it slides are pinned. That can leave one cell's modulus a fifth too high. The moduli are Voigt's averages, an upper bound. Neighbours are counted within 1.32 times the cation's usual distance to its three nearest anions, and their means are over the cations. The mean bond length averages each kind of bond's median. The formation energy is from the elements' crystals and molecules, whose runs had their own cutoff and k-meshes, with no correction. The electrons' responses are plain r²SCAN's. ε∞ is from our DFT code, by perturbation theory on a 3×3×3 mesh, with the cells as VASP had relaxed them. The ions' part of κ is VASP's, with Born charges from a finite field at one k-point. The spectrum is VASP's, of independent electrons on a 3×3×3 mesh, with the empty bands raised by HSE06's shift. Tauc's line is fitted where α is 30,000 to 200,000 per cm, and no gap is given where it ends well below the cells' lowest transitions. The index is at 633 nm, from our DFT code's ε∞, with that spectrum's dispersion.", "check_against_measurements": {"summary": "Against measurements on dense films and bulk glasses of oxides and oxynitrides, this method's mean error, and its root-mean-square error in a change, were: density 1% low and 5% (45 cases); Young's modulus 18% low and 21% (29 cases); index 1% high and 3% (34 cases); dielectric constant κ 3% low and 37% (76 cases); Tauc gap 13% low and 23% (31 cases, and 1 with no value). Over amorphous materials of all sorts, they were 1% high and 2% for 50 bond lengths, and 1% high and 13% for 53 coordination numbers. No formation energy or thermal conductivity was compared. Those cases had ε∞ from VASP's finite field at one k-point, so the index and κ with our DFT code's ε∞ haven't been compared with measurements.", "properties": {"density": {"bar": "met", "least_change_taken_as_resolved": "12%"}, "Young's modulus": {"bar": "missed, with an error in a change of 21% (23% among films), against a bar of 11% and 64% for predicting no change", "least_change_taken_as_resolved": "26%"}, "refractive index": {"bar": "missed, with an error in a change of 4.1% among films, against a bar of 3.5% and 19% for predicting no change", "least_change_taken_as_resolved": "7%"}, "dielectric constant κ": {"bar": "missed, with an error in a change of 37% (45% among films), against a bar of 15% and 90% for predicting no change", "least_change_taken_as_resolved": "57%"}, "mean bond length": {"bar": "missed, with an error in a change of 2.7% among films, against a bar of 2% and 22% for predicting no change", "least_change_taken_as_resolved": "4%"}, "mean coordination number": {"bar": "missed, with an error in a change of 13% (15% among films), against a bar of 10% and 69% for predicting no change", "least_change_taken_as_resolved": "17%"}}}, "atoms_in_the_cell": {"Ga": 2, "O": 64, "Sn": 27, "Zn": 7}, "density_g_per_cm3": 6.424, "youngs_modulus_gpa": 115.083, "mean_coordination": 5.528, "mean_bond_length_angstrom": 2.051, "formation_energy_ev_per_atom": -1.715, "static_dielectric_constant": 15.218, "refractive_index": 2.166, "tauc_gap_ev": 2.064, "bulk_modulus_gpa": 113.791, "shear_modulus_gpa": 43.218, "electronic_dielectric_constant": 4.393, "hse06_gap_between_levels_at_gamma_ev": 1.867, "failures": [], "structure_from_the_learned_potential": {"cubic_cell_side_angstrom": 10.766, "positions_angstrom": {"Ga": [[10.617, 6.409, 3.655], [5.785, 4.545, 4.457]], "O": [[5.07, 9.72, 8.904], [7.01, 1.665, 5.247], [6.308, 7.071, 8.155], [8.943, 7.021, 0.815], [7.412, 10.166, 6.645], [7.379, 0.902, 10.077], [3.867, 6.378, 6.601], [8.114, 8.709, 9.557], [3.564, 5.988, 1.488], [9.193, 3.968, 0.563], [1.078, 3.363, 9.186], [9.667, 5.511, 8.925], [9.567, 1.416, 5.539], [4.081, 8.268, 2.897], [1.761, 0.377, 4.794], [0.562, 3.972, 6.225], [3.832, 3.462, 1.557], [0.122, 6.478, 5.454], [2.884, 0.433, 2.021], [6.268, 5.571, 0.904], [1.494, 8.872, 2.2], [1.313, 6.236, 7.631], [8.972, 2.784, 8.353], [4.932, 8.979, 5.537], [6.322, 4.312, 9.161], [8.141, 10.14, 1.236], [0.135, 0.254, 2.38], [9.488, 0.17, 8.24], [2.709, 5.562, 4.428], [9.395, 5.186, 3.251], [2.264, 0.631, 9.994], [1.028, 3.497, 1.24], [10.407, 2.851, 3.67], [4.003, 5.485, 9.513], [10.109, 8.174, 3.298], [10.056, 8.116, 7.855], [2.309, 9.282, 7.487], [2.125, 2.876, 3.997], [8.386, 1.813, 2.474], [10.347, 1.198, 0.003], [6.515, 2.936, 0.622], [2.737, 8.869, 0.082], [5.078, 0.506, 0.444], [4.164, 2.546, 9.761], [1.137, 5.986, 2.394], [4.672, 3.106, 4.359], [0.803, 6.506, 10.513], [4.491, 0.702, 5.203], [5.86, 0.075, 2.887], [5.214, 6.169, 3.954], [7.254, 7.049, 2.76], [7.12, 4.078, 3.289], [3.975, 0.993, 7.694], [1.192, 1.484, 7.251], [8.542, 3.953, 5.962], [6.372, 1.836, 7.725], [2.069, 8.34, 4.968], [3.404, 3.554, 7.116], [5.632, 8.406, 0.723], [7.87, 9.291, 4.264], [8.298, 6.746, 6.231], [5.875, 4.344, 6.322], [10.508, 9.359, 5.68], [10.597, 9.24, 10.549]], "Sn": [[5.443, 0.907, 9.234], [8.258, 1.348, 7.072], [0.713, 2.099, 5.336], [0.993, 8.02, 6.742], [9.804, 7.443, 9.748], [5.225, 5.453, 7.899], [1.324, 10.369, 0.781], [2.258, 5.066, 6.331], [5.061, 2.41, 6.221], [8.68, 8.66, 6.197], [5.01, 4.229, 10.746], [2.44, 4.4, 2.712], [6.245, 10.391, 4.841], [2.094, 7.287, 1.145], [2.581, 2.219, 8.485], [9.699, 5.332, 6.751], [0.178, 4.585, 10.405], [5.328, 6.928, 2.067], [6.81, 1.102, 1.413], [6.181, 8.264, 9.624], [3.89, 7.434, 4.814], [0.743, 9.646, 3.906], [10.282, 2.171, 1.798], [8.08, 5.316, 1.823], [8.475, 2.897, 4.297], [8.411, 8.569, 2.383], [9.014, 10.474, 10.119]], "Zn": [[4.393, 9.866, 1.771], [3.398, 1.429, 3.698], [7.81, 3.269, 9.781], [3.446, 1.737, 0.725], [10.597, 1.804, 8.692], [3.289, 10.299, 6.208], [3.075, 9.618, 9.135]]}}, "structure_relaxed_by_dft": {"cubic_cell_side_angstrom": 10.765, "positions_angstrom": {"Ga": [[10.622, 6.408, 3.669], [5.802, 4.55, 4.461]], "O": [[5.086, 9.712, 8.907], [7.006, 1.659, 5.233], [6.332, 7.082, 8.133], [8.946, 7.016, 0.818], [7.4, 10.167, 6.65], [7.371, 0.898, 10.069], [3.887, 6.371, 6.595], [8.116, 8.703, 9.566], [3.577, 5.981, 1.472], [9.2, 3.966, 0.559], [1.096, 3.378, 9.187], [9.674, 5.512, 8.926], [9.562, 1.415, 5.536], [4.055, 8.256, 2.881], [1.754, 0.37, 4.802], [0.551, 3.972, 6.239], [3.836, 3.46, 1.559], [0.117, 6.465, 5.48], [2.877, 0.432, 2.023], [6.269, 5.573, 0.9], [1.484, 8.868, 2.203], [1.356, 6.251, 7.656], [8.971, 2.815, 8.318], [4.927, 8.975, 5.513], [6.338, 4.322, 9.157], [8.14, 10.143, 1.235], [0.135, 0.261, 2.374], [9.475, 0.182, 8.237], [2.708, 5.552, 4.436], [9.403, 5.183, 3.239], [2.26, 0.643, 10.009], [1.035, 3.501, 1.247], [10.408, 2.851, 3.669], [4.026, 5.513, 9.514], [10.103, 8.176, 3.304], [10.057, 8.126, 7.872], [2.299, 9.282, 7.497], [2.128, 2.872, 4.012], [8.387, 1.806, 2.46], [10.326, 1.214, 10.757], [6.52, 2.939, 0.629], [2.742, 8.871, 0.085], [5.066, 0.51, 0.439], [4.173, 2.561, 9.749], [1.157, 5.987, 2.41], [4.673, 3.112, 4.348], [0.807, 6.509, 10.531], [4.488, 0.704, 5.214], [5.844, 0.088, 2.886], [5.212, 6.169, 3.948], [7.252, 7.047, 2.764], [7.128, 4.072, 3.274], [3.96, 0.966, 7.709], [1.183, 1.493, 7.254], [8.508, 3.958, 5.929], [6.36, 1.827, 7.713], [2.061, 8.332, 4.971], [3.39, 3.53, 7.099], [5.649, 8.41, 0.732], [7.864, 9.294, 4.261], [8.296, 6.74, 6.23], [5.872, 4.339, 6.329], [10.496, 9.349, 5.68], [10.597, 9.246, 10.555]], "Sn": [[5.438, 0.906, 9.231], [8.251, 1.353, 7.067], [0.709, 2.099, 5.341], [0.987, 8.017, 6.751], [9.81, 7.445, 9.759], [5.242, 5.464, 7.896], [1.327, 10.364, 0.783], [2.257, 5.065, 6.343], [5.055, 2.414, 6.212], [8.668, 8.658, 6.206], [5.015, 4.23, 10.745], [2.448, 4.39, 2.723], [6.24, 10.396, 4.837], [2.109, 7.288, 1.16], [2.578, 2.208, 8.491], [9.673, 5.302, 6.76], [0.185, 4.588, 10.408], [5.33, 6.927, 2.066], [6.805, 1.097, 1.405], [6.184, 8.249, 9.626], [3.882, 7.425, 4.808], [0.736, 9.646, 3.91], [10.287, 2.173, 1.794], [8.082, 5.312, 1.816], [8.47, 2.879, 4.281], [8.409, 8.569, 2.382], [9.013, 10.475, 10.113]], "Zn": [[4.386, 9.859, 1.755], [3.404, 1.417, 3.692], [7.822, 3.275, 9.775], [3.442, 1.745, 0.725], [10.587, 1.826, 8.695], [3.286, 10.284, 6.208], [3.087, 9.623, 9.133]]}}, "run_times": ["r²SCAN response to a field in our DFT code, 4 runs (98 to 100 atoms): 27 to 30 s each on one H100."]}